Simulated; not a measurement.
{"formula": "Li8USe6", "space_group": "R-3", "property": "electric field gradients and quadrupole couplings", "method": {"name": "r²SCAN", "program": "dft", "known_error": "In our tests on 74 crystals, none a known magnet or with a U, 83 quadrupole couplings lay typically 10% from the measured ones, but small ones can be far off, and in four salts with nearly degenerate d orbitals Fe's Mössbauer splittings were mostly 1.6 to 3 times too large."}, "notes": ["The gradients are for atoms at rest. Vzz is the tensor's principal value of largest size. A coupling is the size of eQVzz/h, for the isotope's tabulated quadrupole moment Q (Stone, IAEA, INDC(NDS)-0833, 2021). A site's number counts its element's sites in the structure's order.", "Spin–orbit coupling is left out, which can move the gradients at and beside U. In our tests it moved some heavy elements' by next to nothing, and Bi's in Bi₂Se₃ by over half.", "The remaining notes are on the crystal's structure and ground state.", "A partly filled 5f shell has several states in r²SCAN, and a calculation can end in one that is up to 0.1 eV per atom above the lowest, with another gap and another ranking of the magnetic orders.", "The ground state's moments on uranium are the spins alone, without the orbital moments that spin–orbit coupling brings. The real moments on uranium, and their order, may be quite different, or they may vanish.", "r²SCAN puts the filled 5f levels of uranium too high and the empty ones too low, so the real gap may be much wider than r²SCAN's.", "With spin–orbit coupling a gap in r²SCAN is usually too narrow, so it needn't be nearer the real one than the gap without.", "r²SCAN can choose the wrong magnetic order, or give one to a crystal that really has none."], "caution": "Some of these results are doubtful; see the notes after them.", "values": {"sites": {"Li1": {"Vzz_1e21_V_per_m2": 0.014, "asymmetry": 0.08, "Vzz_axis": "along c", "isotope": "7Li", "quadrupole_coupling_size_MHz": 0.014, "highest_NQR_line_MHz": 0.007}, "Li2": {"Vzz_1e21_V_per_m2": 0.018, "asymmetry": 0.98, "isotope": "7Li", "quadrupole_coupling_size_MHz": 0.017, "highest_NQR_line_MHz": 0.01}, "U": {"Vzz_1e21_V_per_m2": null}, "Se": {"Vzz_1e21_V_per_m2": -2.15, "asymmetry": 0.21}}}, "structure": {"cell": {"a": 7.186, "c": 20.177}, "sites": [["Li", "6c", 0, 0, 0.3364], ["Li", "18f", 0.0071, 0.3486, 0.8769], ["U", "3a", 0, 0, 0], ["Se", "18f", 0.0047, 0.3271, 0.0809]], "relaxed_in": "r²SCAN", "starting_structure": "a calculated one from the Alexandria database"}, "ground_state": {"method": "r²SCAN", "program": "dft", "energy_above_hull_meV_per_atom": 9, "magnetic_order": "antiferromagnetic", "kind_of_order_is_decided_in_this_method": false}, "notes_on_the_results": {"notes": ["In 10²¹ V/m², Vzz comes out as +7.44 (asymmetry 0.29) at U. That isn't given as a value, since the f shell may be partly filled, and this calculation can't be relied on for which of its orbitals are filled.", "The gradients are those of the magnetic state, whose order, uneven filling of the orbitals or slight distortion can give a site a gradient or an asymmetry that the structure's symmetry forbids. Where it makes a site's atoms differ, the largest is given. Vzz runs from ±0.016 to 0.018 at Li2 and from −2.15 to −1.67 at Se. An NQR line leaves out the hyperfine field of that order, which would split it.", "Where the asymmetry is near 1, Vzz's sign and axis say little.", "The remaining notes are on the crystal's structure and ground state.", "The magnetic order is undecided, since the states that were compared may fill their orbitals differently.", "In its magnetic order, a distortion strains the crystal by up to 0.2%, which is averaged out in the structure that is given.", "The ground state's band edges weren't searched for again with spin–orbit coupling, so its gap with that may be too wide."]}, "run_times": {"this_property": ["r²SCAN single point with electric field gradients (30 atoms, 200 k-points, spin-polarised): 4.7 min on 16 vCPUs (Intel Xeon)."]}}